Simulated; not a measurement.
{"formula": "NaHoP2O7", "space_group": "P2_1/c", "property": "orbital make-up of the electronic states", "method": {"name": "r²SCAN, with Löwdin's projections of the states", "program": "our DFT code", "known_error": "In our tests on 61 crystals, our DFT code and VASP agreed within 0.05 eV on a centre and 1 point on a share nine times in ten, but another choice of orbitals often changes a share by 10 to 60% of itself, and typically moves a centre by 0.1 eV, or by 0.3 for an early metal's d and 0.7 for a metal's p."}, "notes": ["Our DFT code projects the states on free atoms' orbitals, made orthogonal by Löwdin's method, and our own script averages over energy, so counts and shares are approximate.", "A shell's centre is the mean energy of the middle 80% of its filled states, over all its element's atoms, and its marks are the means around their 10% and 90% points. Its count includes its share of the bonds, so a formally empty shell has one too.", "What a shell has below the lowest energy that is counted, as in the 2s bands of N, O and F, is left out, so its count can be short.", "Energies are from the valence-band top, and states are counted down to −12 eV. A shell may have gaps between its marks, so its centre is a mean and needn't be a level. Weight in a distant band can pull a mark far out, and the centre too.", "The shares of the highest filled and the lowest empty state are means over any states that are degenerate with them. Those within 0.3 eV can differ, since a flatter band nearby can outweigh that state.", "The d shell of Ho is wide enough to take in part of the neighbours' states, so its weight in the filled states can be too high.", "The remaining notes are on the crystal's structure and ground state.", "Ho is calculated as trivalent, with its 4f electrons held in the core, so their moment and levels are left out. Its PAW file is pslibrary's, regenerated with an added f projector that was set by agreement with VASP.", "The gap in r²SCAN is usually too narrow, but the 4f levels that are left out, above all Pr's and Tb's, can really lie inside a wide gap, and make the real one narrower still."], "caution": "Some of these results are doubtful; see the notes after them.", "structure": {"cell": {"a": 8.632, "b": 5.366, "c": 13.977, "beta": 110.16}, "sites": [["Na", "4e", 0.0546, 0.2215, 0.3345], ["Ho", "4e", 0.2475, 0.2342, 0.6472], ["P", "4e", 0.189, 0.7153, 0.4775], ["P", "4e", 0.3132, 0.7444, 0.3122], ["O", "4e", 0.0295, 0.6981, 0.8968], ["O", "4e", 0.1878, 0.0642, 0.9972], ["O", "4e", 0.215, 0.5067, 0.273], ["O", "4e", 0.2162, 0.5299, 0.7553], ["O", "4e", 0.2367, 0.6348, 0.0747], ["O", "4e", 0.3315, 0.7285, 0.9301], ["O", "4e", 0.487, 0.7324, 0.3116]], "relaxed_in": "r²SCAN", "starting_structure": "a calculated one from the Materials Project"}, "values": {"filled_shells": {"Ho 5d": {"electrons_per_atom": 1.1, "centre_eV": -3.27, "lower_mark_eV": -6.1, "upper_mark_eV": -0.8}, "P 3p": {"electrons_per_atom": 1.1, "centre_eV": -4.83, "lower_mark_eV": -7.9, "upper_mark_eV": -2.4}, "O 2p": {"electrons_per_atom": 5.0, "centre_eV": -2.42, "lower_mark_eV": -5.9, "upper_mark_eV": -0.3}}, "shares_within_0.3_eV_of_the_valence_band_top_percent": {"O 2p": 98, "Ho 5d": 1, "the rest": 1}, "shares_within_0.3_eV_of_the_conduction_band_bottom_percent": {"O 2p": 2, "Ho 5d": 2, "P 3p": 2, "the rest": 94}, "shares_of_the_highest_filled_state_percent": {"O 2p": 98, "Ho 5d": 1, "the rest": 1}, "shares_of_the_lowest_empty_state_percent": {"P 3p": 2, "Ho 5d": 2, "O 2p": 1, "the rest": 96}}, "ground_state": {"method": "r²SCAN", "program": "our DFT code", "energy_above_hull_meV_per_atom": 19, "magnetic_order_without_4f_moments": "none"}, "notes_on_the_results": {"notes": ["The rest of the states lies in shells that aren't named, such as most elements' outer s, or in no orbital, as between the atoms. At the conduction-band bottom it is so large that the named shells are a poor description. Most metals' empty p shells aren't projected on, so their neighbours' counts and shares take in part of that weight."]}, "run_times": {"this_property": ["Our DFT code, r²SCAN single point with density of states (44 atoms, 45 k-points, 385-point k-mesh for the density of states): 94 s on 16 vCPUs (AMD EPYC)."]}}